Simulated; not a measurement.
{"formula": "ZnF2", "space_group": "P4_2/mnm", "property": "the elastic constants, and the bulk, shear and Young's moduli", "method": {"name": "small strains, starting from the crystal as relaxed in optB88-vdW", "program": "VASP 6.6.1", "run_in": "optB88-vdW", "as_run": ["VASP strained the relaxed crystal, in optB88-vdW."], "in_general": "The cell is strained slightly along each independent direction, its atoms are relaxed, and the elastic constants are read from the stresses, in the ground state's own method and magnetic order. The moduli are Hill's means for a dense polycrystal at 0 K. They say how a perfect crystal gives at first, and nothing of when it yields or breaks. Our DFT code, VASP or ABINIT gives the forces and stresses, and our own scripts fit the constants to them. Outside our DFT code they also relax the atoms, and they correct VASP's stress for its cutoff."}, "notes": ["VASP strained the relaxed crystal, in optB88-vdW."], "caution": "Some of these results are doubtful; see the notes after them.", "structure": {"cell": {"a": 4.747, "c": 3.167}, "sites": [["Zn", "2a", 0, 0, 0], ["F", "4f", 0.3033, 0.3033, 0]], "relaxed_in": "optB88-vdW", "starting_structure": "a measured one from the Crystallography Open Database"}, "values": {"bulk_modulus_in_GPa": 107, "shear_modulus_in_GPa": 34, "Young's_modulus_in_GPa": 92}, "notes_on_the_results": {"notes": ["Elastic constants in GPa (atoms relaxed under strains of about 1%, x along a and y in the plane of a and b): C₁₁ = 121, C₁₂ = 96.8, C₁₃ = 88.5, C₃₃ = 188, C₄₄ = 34.0, C₆₆ = 79.5.", "A polycrystal, by Hill's mean: bulk modulus 107 GPa, shear modulus 33.8 GPa, Young's modulus 91.6 GPa, Poisson's ratio 0.36. The crystal is so anisotropic that the mean is only a rough guide, since Reuss's and Voigt's bounds put the shear modulus between 27.6 and 39.9 GPa."]}, "run_times": {"this_calculation": ["The learned potential PET-OMat, finite-difference Hessian to precondition DFT's relaxation, 5 runs (6 atoms): 17 to 18 s each on 4 vCPUs (AMD EPYC), summing to 89 s.", "VASP, optB88-vdW relaxation in a fixed cell for the elastic constants, 5 runs (6 atoms, 250 k-points): from 71 s to 2.9 min (both of those: 2 steps) on 16 vCPUs (AMD EPYC), summing to 9.9 min.", "Together these used 2.7 vCPU-hours."]}}